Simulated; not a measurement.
{"formula": "ScAu4In", "space_group": "C2/m", "property": "band gap", "method": {"name": "HSE06, without phonons or spin–orbit coupling", "program": "dft", "known_error": "In our tests HSE06 closed several narrow gaps, of up to 0.3 eV, and an optical one of 0.75 eV. A zero can also be false where the real crystal has a lower symmetry."}, "structure": {"cell": {"a": 9.283, "b": 3.714, "c": 6.963, "beta": 110.75}, "sites": [["Sc", "2a", 0, 0, 0], ["Au", "4i", 0.3351, 0, 0.6769], ["Au", "4i", 0.3354, 0, 0.1576], ["In", "2c", 0, 0, 0.5]], "relaxed_in": "r²SCAN", "starting_structure": "a calculated one from the Alexandria database"}, "values": {"band_gap_eV": 0.0, "band_gap_with_spin_orbit_eV": null}, "ground_state": {"method": "r²SCAN", "program": "dft", "energy_above_hull_meV_per_atom": 19, "band_gap_eV": 0.0, "band_gap_with_spin_orbit_eV": 0.0, "magnetic_order": "none"}, "notes_on_the_results": {"notes": ["HSE06 with spin–orbit coupling wasn't run, since so plain a metal would have no gap with it either."]}, "run_times": {"this_property": ["HSE06 single point with band energies (6 atoms, 144 k-points, bands at 9 k-points): 16 s on 16 vCPUs (AMD EPYC)."]}}